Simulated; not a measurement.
{"formula": "C12H16I3KMnO15", "space_group": "P1", "property": "magnetic ordering temperature, exchange couplings and magnons", "method": {"name": "r²SCAN+U+rVV10 (U = 1.7 eV on Mn) fit to collinear orders' energies, with a classical Monte Carlo", "program": "The DFT code and UppASD 6.0.2", "known_error": "On oxides and fluorides with a U it was mostly too low, and came within a quarter of the measured ordering temperature for 7 of 9 in our first test but only 1 of 11 in a second, where it gave 0.1 to 2 times the measured one, and it was far too high for a ferromagnetic iodide."}, "notes": ["These values belong to the calculated collinear order, which may well not be the real one, and another order would have others.", "The couplings are from the energies of collinear orders, with the relaxed crystal held. 12 runs were made, in cells of up to 96 atoms. The k-meshes have 12 points.", "The model leaves out anisotropy, which can hold a collinear order against a small gain.", "The Curie–Weiss temperature is much rougher than an ordering temperature, and can have the wrong sign where couplings compete.", "A coupling's neighbours are the number of such pairs that an atom of its first site has, on average.", "With the same couplings, quantum spins S would have mean-field and Curie–Weiss temperatures (S + 1)/S times as large as these classical ones.", "With a U the couplings and magnons may still be too strong. Classical spins order too low, which can hide that in the temperature.", "The values leave out spin–orbit coupling.", "The remaining notes are on the crystal's structure and ground state.", "In our tests on oxides of divalent Mn or Ni, the gap in r²SCAN with a U was mostly too narrow, by up to 1.8 eV.", "With spin–orbit coupling a gap in r²SCAN+U+rVV10 is usually too narrow, so it needn't be nearer the real one than the gap without.", "r²SCAN+U+rVV10 can choose the wrong magnetic order, or give one to a crystal that really has none."], "caution": "Some of these results are doubtful; see the notes after them.", "values": {"curie_temperature_K": null, "mean_field_temperature_K": null, "curie_weiss_temperature_K": -0.054, "model_keeps_the_order": false, "magnon_bandwidth_meV": null, "mean_spins_with_what_they_induce_μB": {"Mn": 5.0}, "chief_couplings": [{"pair": "Mn–Mn", "distance_Å": 5.75, "neighbours": 2, "J_meV": 0.01}, {"pair": "Mn–Mn", "distance_Å": 9.04, "neighbours": 2, "J_meV": -0.02}]}, "structure": {"cell": {"a": 5.752, "b": 9.037, "c": 10.891, "alpha": 92.43, "beta": 92.36, "gamma": 97.21}, "sites": [["K", "1a", -0.0027, 0.0049, -0.003], ["Mn", "1a", 0.6181, 0.0968, 0.7326], ["H", "1a", 0.0656, 0.0039, 0.6996], ["H", "1a", 0.0844, 0.6407, 0.9173], ["H", "1a", 0.1377, 0.6528, 0.7157], ["H", "1a", 0.1423, 0.0216, 0.2883], ["H", "1a", 0.1585, 0.2713, 0.3025], ["H", "1a", 0.2701, 0.3443, 0.0066], ["H", "1a", 0.3975, 0.3648, 0.8149], ["H", "1a", 0.4405, 0.4218, 0.1883], ["H", "1a", 0.4835, 0.9571, 0.9577], ["H", "1a", 0.5043, -0.0106, 0.3936], ["H", "1a", 0.523, 0.3284, 0.4207], ["H", "1a", 0.463, 0.1324, 0.9658], ["H", "1a", 0.7054, 0.4957, 0.9132], ["H", "1a", 0.8357, 0.0858, 0.5025], ["H", "1a", 0.8011, 0.491, 0.6389], ["H", "1a", 0.9078, 0.7943, 0.5909], ["C", "1a", 0.2671, 0.0739, 0.5169], ["C", "1a", 0.303, 0.2167, 0.2678], ["C", "1a", 0.4292, 0.3013, 0.1663], ["C", "1a", 0.4975, 0.0923, 0.4499], ["C", "1a", 0.5049, 0.223, 0.3657], ["C", "1a", 0.6127, 0.7616, 0.7022], ["C", "1a", 0.6755, 0.2579, 0.1806], ["C", "1a", 0.738, 0.4366, 0.8268], ["C", "1a", 0.7788, 0.5484, 0.7274], ["C", "1a", 0.8719, 0.8036, 0.6893], ["C", "1a", 0.9555, 0.3576, 0.8464], ["C", "1a", 0.9758, 0.6788, 0.7549], ["O", "1a", 0.0091, 0.7207, 0.8812], ["O", "1a", 0.0809, 0.0391, 0.4531], ["O", "1a", 0.1417, 0.4362, 0.8874], ["O", "1a", 0.2263, 0.0696, 0.2213], ["O", "1a", 0.2799, 0.0951, 0.6325], ["O", "1a", 0.3373, 0.2629, 0.0467], ["O", "1a", 0.4676, 0.8482, 0.7046], ["O", "1a", 0.484, 0.0465, 0.9104], ["O", "1a", 0.5437, 0.3293, 0.7896], ["O", "1a", 0.5605, 0.6168, 0.7147], ["O", "1a", 0.6896, 0.1159, 0.5377], ["O", "1a", 0.7177, 0.2216, 0.2966], ["O", "1a", 0.8155, 0.2512, 0.1017], ["O", "1a", 0.9282, 0.9493, 0.7392], ["O", "1a", 0.9373, 0.2208, 0.8185], ["I", "1a", 0.2183, 0.5984, 0.4385], ["I", "1a", 0.498, 0.7347, 0.0816], ["I", "1a", 0.8716, 0.6737, 0.2626]], "relaxed_in": "r²SCAN+U+rVV10 (U = 1.7 eV on Mn)", "starting_structure": "a measured one from the Crystallography Open Database"}, "ground_state": {"method": "r²SCAN+U+rVV10", "program": "dft", "energy_above_hull_meV_per_atom": 160, "magnetic_order": "ferromagnetic", "kind_of_order_is_decided_in_this_method": false}, "notes_on_the_results": {"notes": ["They are fitted to E = −Σ J e·e over pairs of unit vectors, so a positive J favours parallel spins. There are 3 couplings, out to 10.9 Å, which take in those of longer bonds. Of the couplings, 1 is too small to tell from none, and taken as none. The fit misses the energies by 0.00 meV per spin, where those energies span 0.06 meV per spin.", "All of one atom's couplings add up to: Mn −0.01 meV.", "Cooled in UppASD, the model ends in a spiral or canted state, 0.04 meV per spin below this order. In that state the Mn–Mn pairs at 9.04 Å that are parallel in this order have a mean cosine of −1.00.", "In a classical Monte Carlo (UppASD) the cooled state orders at 0.09 K, against 0.22 K in mean field. Since that state isn't the collinear order that was calculated, neither of its temperatures is given as a value. In one direction its order has next to no stiffness, since its layers or chains are hardly coupled or since couplings cancel, and a lone layer or chain of such spins never quite orders. So the Monte Carlo's figure is only an estimate: the temperature at which the order spreads across the finite sample that was simulated, or across one of its layers. Whether and where the real crystal orders would depend on its anisotropy and on quantum fluctuations, which are left out.", "The remaining notes are on the crystal's structure and ground state.", "The magnetic order is undecided, since the lowest states are too close to rank with confidence."]}, "run_times": {"this_property": ["r²SCAN+U+rVV10 single point, 12 runs (96 atoms, 12 k-points, spin-polarised): 38 to 57 s each on 16 vCPUs (AMD EPYC), summing to 9.0 min.", "UppASD, classical Heisenberg Monte Carlo temperature scan with the model's ground state (1 spin and 2 couplings per cell, supercells of some thousands of spins): 33 s on 16 vCPUs (AMD EPYC).", "Together these used 2.6 vCPU-hours."]}}